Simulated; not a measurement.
{"formula": "Ru2MnGe", "space_group": "Fm-3m", "property": "relaxed structure and ground state", "method": {"name": "r²SCAN", "program": "ABINIT 10.8.3", "in_general": "The crystal is relaxed with density functional theory in ABINIT, a plane-wave PAW code, using r²SCAN, a meta-GGA functional, with spin. DFT starts from a learned potential's guess (PET-MAD or PET-OMat) where that lies near the starting structure, and from the starting structure too where the guess goes far. A few collinear magnetic orders are tried wherever a moment survives, and the relaxation keeps the starting symmetry unless such an order lowers it. All this is at 0 K, for perfectly ordered crystals, without zero-point energy, spin–orbit coupling, a Hubbard U or long-range dispersion forces. ABINIT's PAW files are the JTH set, which was made with PBE.", "caveats": ["In our tests r²SCAN made most magnetic metals' net moments too large, a few by over half. A weak moment can be several times too large, and even a large one may not be real."]}, "notes": ["In our tests r²SCAN made most magnetic metals' net moments too large, a few by over half. A weak moment can be several times too large, and even a large one may not be real."], "values": {"volume_Å3_per_atom": 13.39, "density_g_per_cm3": 10.22, "formation_energy_eV_per_atom": -0.345, "band_gap_eV": 0.0, "magnetic_order": "antiferromagnetic", "net_spin_moment_μB_per_formula_unit": 0.0, "largest_atomic_spin_moment_μB": 3.4}, "structure": {"cell": {"a": 5.983}, "sites": [["Ru", "8c", 0.25, 0.25, 0.25], ["Mn", "4a", 0, 0, 0], ["Ge", "4b", 0.5, 0.5, 0.5]], "relaxed_in": "r²SCAN", "starting_structure": "a calculated one from the Materials Cloud three-dimensional crystals database, as copied in the data set Massive Atomic Diversity", "before_relaxation": {"space_group": "Fm-3m", "cell": {"a": 5.924}, "sites": [["Ru", "8c", 0.25, 0.25, 0.25], ["Mn", "4a", 0, 0, 0], ["Ge", "4b", 0.5, 0.5, 0.5]]}}, "notes_on_the_results": {"notes": ["Relaxed Ru₂MnGe: space group Fm-3m, 4 atoms in the primitive cell, 13.39 Å³ per atom, 10.22 g/cm³", "Neighbours: Ru has 4 Mn at 2.59 Å, 4 Ge at 2.59 Å and 6 Ru at 2.99 Å. Mn has 8 Ru at 2.59 Å and 6 Ge at 2.99 Å. Ge has 8 Ru at 2.59 Å and 6 Mn at 2.99 Å.", "Formation energy: −0.345 eV per atom, from hcp Ru (space group P6_3/mmc), antiferromagnetic δ-Mn (space group Im-3m, lower in r²SCAN than its usual form) and Ge (space group Fd-3m).", "Magnetism: antiferromagnetic, with no net moment. Spins are opposed in half of the Mn–Mn pairs at 4.23 Å and in all at 5.98 Å. The spins form alternating (111) layers, 3.5 Å apart. The moments within atomic spheres, whose radii are about 0.4 of each atom's shortest bond and so grow with it, are Ru ±0.07, Mn ±3.40 μB.", "This is the lowest state found from four collinear starts. On the structure relaxed from parallel spins, rougher runs with fewer k-points give the states these energies in meV per Mn, by the share of Mn–Mn pairs that are opposed: this order (half at 4.23 Å and all at 5.98 Å), −85; parallel, 0; 2/3 at 4.23 Å and none at 5.98 Å, +19.0; 2/3 at 4.23 Å and 1/3 at 5.98 Å, +48. With each relaxed and with the full k-points, this state lies 84 meV per Mn below parallel spins.", "Band gap (r²SCAN): none, so it is a metal. The density of states at the Fermi level, averaged over about 0.1 eV, is 0.53 per eV per atom."]}, "run_times": {"this_calculation": ["ABINIT, r²SCAN single point, 8 runs (spin-polarised): from 70 s (4 atoms, 5×5×5 k-mesh, light settings) to 4.3 h (16 atoms, 128 k-points, light settings) on 16 vCPUs, summing to 5.4 h.", "The learned potential PET-OMat, finite-difference Hessian to precondition DFT's relaxation, 4 runs: from 9 s (8 atoms) to 12 s (4 atoms) on 4 vCPUs (AMD EPYC), summing to 41 s.", "ABINIT, r²SCAN relaxation, 4 runs (spin-polarised, 2 steps): from 2.6 min (4 atoms, 7×7×7 k-mesh) to 36 min (8 atoms, 500 k-points) on 16 vCPUs, summing to 61 min.", "ABINIT, r²SCAN single point with band energies (8 atoms, 500 k-points, bands at 150 k-points, spin-polarised): 34 min on 16 vCPUs (Intel Xeon).", "Together these used 111 vCPU-hours."]}}